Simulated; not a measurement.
{"material": "amorphous Y₃₉Hf₃₁Al₃₀ oxide", "nominal_atomic_percent": {"Al": 11.3, "Hf": 11.68, "O": 62.34, "Y": 14.69}, "how_its_cells_were_made": "The learned potential PET-MAD-S 1.6 cooled 6 melts of about 100 atoms (starting temperature 3900 to 4500 K) at 86 to 99 K/ps, with its pressure corrected to DFT's, to 45% of their starting temperature, and then to 300 K in a few ps. VASP, in r²SCAN+rVV10 without spin, then relaxed each glass's atoms and volume at 0 K. Springs kept the hot anions from pairing. So fast a quench leaves more disorder than a real glass has, and the composition may really crystallise or unmix.", "cell": "Number 6 of 6. One cell's values scatter about the glass's.", "atoms_in_the_cell": {"Al": 12, "Hf": 11, "O": 61, "Y": 14}, "structure": {"method": "A learned potential's quench, last relaxed in r²SCAN+rVV10 by our DFT code.", "cubic_cell_side_angstrom": 10.62, "positions_angstrom": {"Al": [[10.29, 1.57, 4.92], [9.87, 0.32, 8.83], [8.37, 2.99, 2.37], [9.88, 2.74, 10.22], [10.05, 9.66, 0.86], [10.28, 9.39, 5.84], [0.15, 3.67, 7.59], [7.35, 4.36, 9.7], [7.67, 5.72, 2.73], [4.79, 5.85, 10.31], [6.65, 10.56, 7.6], [4.11, 9.82, 6.05]], "Hf": [[5.63, 7.98, 2.35], [2.0, 7.39, 5.03], [1.86, 7.7, 0.84], [1.84, 8.64, 8.32], [4.82, 9.5, 10.46], [3.03, 5.33, 2.69], [1.38, 2.59, 2.47], [9.93, 5.65, 0.7], [5.73, 5.01, 4.64], [4.94, 2.16, 5.31], [3.42, 5.33, 6.94]], "O": [[5.87, 1.49, 7.25], [1.48, 4.25, 3.5], [5.53, 1.08, 3.74], [4.4, 3.56, 3.87], [0.99, 10.51, 8.84], [6.6, 4.12, 8.14], [2.95, 1.28, 2.05], [8.74, 8.97, 5.1], [6.46, 9.45, 1.06], [9.44, 5.72, 2.73], [7.05, 4.1, 2.81], [9.16, 9.42, 9.91], [8.06, 7.53, 7.77], [0.98, 1.11, 3.75], [2.71, 2.33, 9.03], [9.83, 2.8, 3.37], [5.83, 9.6, 6.4], [9.07, 9.8, 2.31], [9.74, 0.93, 0.02], [5.41, 7.47, 10.07], [0.15, 0.37, 6.22], [3.43, 0.76, 5.45], [3.21, 3.74, 1.43], [0.93, 2.58, 0.51], [3.21, 9.97, 7.55], [2.0, 7.22, 2.91], [0.76, 9.02, 4.45], [6.33, 9.82, 9.13], [5.84, 4.44, 0.06], [7.31, 6.98, 1.61], [10.5, 4.42, 9.51], [3.94, 8.99, 1.74], [1.54, 4.76, 7.61], [2.89, 9.02, 10.07], [8.53, 1.38, 5.13], [6.36, 8.74, 3.9], [1.18, 9.74, 1.27], [1.07, 7.15, 9.55], [0.15, 8.46, 7.23], [8.03, 2.7, 9.67], [9.37, 4.53, 6.89], [3.49, 8.78, 4.81], [9.17, 3.76, 1.0], [3.47, 6.32, 0.76], [0.09, 6.62, 5.25], [3.94, 5.09, 8.94], [0.49, 2.87, 5.94], [5.31, 6.09, 6.24], [2.63, 7.26, 7.01], [7.45, 6.16, 4.43], [3.05, 5.67, 4.9], [4.79, 1.0, 10.52], [1.2, 5.52, 1.12], [10.34, 2.15, 8.43], [6.55, 3.4, 5.47], [8.4, 5.83, 9.86], [10.27, 7.72, 1.11], [3.86, 3.33, 6.7], [8.29, 0.48, 7.97], [4.97, 6.13, 3.01], [7.38, 1.62, 1.9]], "Y": [[4.88, 2.89, 8.75], [7.53, 0.03, 3.68], [7.93, 2.68, 7.08], [2.26, 0.81, 10.54], [10.26, 4.62, 4.69], [2.46, 10.15, 3.31], [7.54, 0.6, 10.6], [9.94, 6.47, 7.87], [2.06, 4.38, 10.02], [9.76, 7.93, 3.35], [5.03, 2.39, 2.0], [6.95, 7.73, 5.94], [7.57, 7.89, 9.91], [1.95, 1.32, 7.11]]}}, "density": {"method": "The volume that VASP's r²SCAN+rVV10 gave after the learned potential's quench.", "known_error": "It was 4% from the measured density (root mean square) in 45 oxide glasses and dense films.", "g_per_cm3": 6.25}, "thermal_conductivity": {"method": "Calculated by the harmonic theory of Allen and Feldman, in r²SCAN+rVV10 without spin, by our plane-wave PAW DFT code. That relaxed the cell's atoms again at its volume, to 0.003 eV/Å, and found its force constants by perturbation theory, at 500 eV and Γ. They were interpolated to 4×4×4 wavevectors, with the long-ranged forces of the Born charges. A mode's diffusivity sums its couplings to the others by the heat flux, and we gave that sum's delta function a Gaussian's standard deviation of 1.2 meV, which is four spacings of the lower half of the modes. The modes have Bose–Einstein statistics, and the structure is frozen at every temperature. Anharmonicity, the long free paths of sound waves, any electrons' heat and a film's interfaces are left out.", "known_error": "It usually reads low, and it failed its check on films. For about 55 bulk oxide glasses at room temperature, it gave a median 0.8 of the measured value, and 0.65 to 1.1 for eight in ten. About a quarter of those were measured as diffusivities, which we multiplied by our own heat capacities. For 19 oxide and nitride films the median was 0.8 too, but that range was 0.5 to 1.6, and it predicted the changes between one laboratory's films no better than assuming none. In–Zn and In–Ga–Zn oxides read 0.45 to 0.75, and no oxide of Hf or Zr could be checked. Other temperatures are nearly unchecked, and the cold values can be much lower still, as Si₃N₄'s was at 100 K.", "at_300_k_w_per_m_k": 0.88, "along_x_y_and_z_at_300_k_w_per_m_k": [0.847, 0.915, 0.878], "by_temperature_w_per_m_k": {"100 K": 0.404, "150 K": 0.581, "200 K": 0.714, "250 K": 0.811, "300 K": 0.88, "400 K": 0.966, "500 K": 1.01, "600 K": 1.04}}, "dielectric_response": {"method": "Perturbation theory in r²SCAN+rVV10 by our DFT code, on a shifted 2×2×2 mesh, with the ions' part from the harmonic modes at Γ. One soft mode can dominate that part in a cell.", "known_error": "These weren't themselves checked against measurements. In 356 oxide cells both constants were a median 2% above those of a method in VASP, whose static constant erred by about 25% against measured oxides. That one was 1.6 to 1.8 times too high for five of nine films with much La or Zr, and only 0.4 to 0.6 of the four highest measured constants, those of Nb₂O₅, SrTa₂O₆, LaLuO₃ and a bismuth borate.", "electronic_dielectric_constant": 3.82, "static_dielectric_constant": 18.7, "mean_born_charges_e": {"Al": 2.87, "Hf": 4.71, "O": -2.29, "Y": 3.79}}, "run_times": ["r²SCAN+rVV10 relaxation, perturbation theory with a field and Allen–Feldman sums in our DFT code (98 atoms): 523 s on 16 vCPUs (AMD EPYC)."]}